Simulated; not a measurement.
{"subject": "Diffusion of one Ti adatom on α-quartz SiO₂(0001) with 9.7 geminal silanols per nm²", "series": ["Adatoms on α-quartz SiO₂(0001) with 9.7 geminal silanols per nm², in which the adatom changes"], "substrate": "The cell has H₂₈O₈₄Si₃₅ and one adatom, in 12.88 × 12.88 Å at 120°, and is 24.8 Å high. The slab was cut from the bulk crystal, with five planes of Si. Its lowest layers are held at the bulk's places, and their cut bonds are capped with OH. Its top was annealed with the learned potential PET-MAD-S 1.6, and r²SCAN+rVV10 then chose among several forms. Its lattice constants are r²SCAN+rVV10's. The clean slab was relaxed in each semilocal method, also from one random shake, which found nothing lower by over 0.02 eV.", "method": {"r²SCAN+rVV10": "Plane-wave PAW in the DFT code, with a cutoff of 570 eV (the middle of a smooth one), 2 × 2 k-points centred on Γ, Gaussian smearing of 0.01 eV extrapolated to zero, and a dipole correction. Spin is collinear, with a free moment. Each site and saddle is converged to 0.03 eV/Å on DFT's own forces, and each saddle's DFT curvature along its path is negative or nearly zero, unless a doubt says otherwise. Forces had an SCF tolerance of 1e-6 eV an atom, which is looser than the default. Each energy had the default, and the program's search for lower electronic states.", "rev-vdW-DF2": "Converged in the same way in the same cell, with a cutoff of 510 eV. Its points began at r²SCAN+rVV10's, and it had no search of its own for other sites or paths.", "PBEsol": "Converged in the same way in the same cell, with a cutoff of 510 eV. Its points began at r²SCAN+rVV10's, and it had no search of its own for other sites or paths.", "HSE06+D3(BJ)": "Single points on r²SCAN+rVV10's structures, at 510 eV, with the search for lower electronic states. D3 has its published weights, under which its coefficients can jump along a path, so the barriers are HSE06's without it. Only each route's highest saddle was repeated.", "search": "The learned potential PET-MAD-S v1.6.0, corrected to this case's 274 r²SCAN+rVV10 points, proposed the structures. From 14 unlike places it found 37 sites and traced 72 paths between sites. Exchange with the surface's atoms isn't covered. Every energy here is DFT's, but which sites a saddle joins, and the stability of each point in other directions, rest on that corrected potential. Two uncorrected potentials also relaxed starts on and between the surface's caps, and gave no new low site. Routes that stop at a minimum beneath the surface weren't sought.", "left_out": "The energies have no zero-point or thermal part, and no spin–orbit coupling. The cell is neutral, and the surface has no defects but those named."}, "known_errors": ["Against 87 measured barriers on flat faces, mostly of metals, r²SCAN+rVV10's median error is 26% (0.08 eV), more often too high than too low, which misses our mark of 20%. Between cases that share an adatom or a substrate and differ by over 0.1 eV, it has the right order in 169 of 186 pairs, with a mean error of 47% of the mean difference. The measurements have errors too, and those of different laboratories sometimes differ severalfold. Only 9 of them aren't on metals (Ge(001), Si(001), TiO2(110), graphene), and there the median error is 31% (0.09 eV), or 26% in PBEsol.", "Against 26 measured adsorption energies of metal atoms, nearly all on metals, r²SCAN+rVV10's median error is 26% (0.53 eV; always guessing the measured median gives 15%), and it binds too strongly in 21. That misses our mark of 10%.", "A harder search from other starts, begun on another potential, was made for 19 random cases of this sort (4 slower ones, on the less symmetric faces above all, had not ended, and may do worse). It changed 1 of 18 barriers by over 0.03 eV (+0.12 eV), and 3 more had a value in only one of the searches. Rearranged structures are only met by chance, and it met one over 0.1 eV below the usual search's lowest in 4 of those cases. In one its lowest site was 0.1 eV (3%) lower.", "Thicker or wider slabs of this sort weren't tried with an adatom."], "meanings": "An adsorption energy is from the clean slab and the free atom, and is negative where the atom binds. A barrier for hopping is the highest saddle on the lowest route that was found from the adatom's lowest site to a copy of it, less that site's energy. A structure counts as rearranged, and not as a site, if an atom of the slab has left its place, or if the adatom lies over 2 Å below where it would touch the slab from above (by covalent radii). The capping O isn't counted in that height, so a site may lie between the caps or under them. At a site no such O has come off the slab. Hydrogen isn't counted in that height, and at a site the hydrogens may have turned, and one may have left its atom, by up to 4.2 Å.", "doubts": ["Some of these results are doubtful; see the notes after them."], "energies_eV": {"adsorption energy": {"r²SCAN+rVV10": -3.775, "rev-vdW-DF2": -3.898, "PBEsol": -3.966, "HSE06+D3(BJ)": -3.763}, "adsorption energy in the rearranged structure": {"r²SCAN+rVV10": -6.205}}, "not_found": ["r²SCAN+rVV10 has no barrier for hopping in the easiest direction, as its search ended with no route whose site and highest saddle it had both matched to converged ones."], "agreement_between_methods": ["The adsorption energy spans 0.203 eV among these 4 methods, or 5% of their mean size.", "They agree on the sign of each energy that more than one of them gives."], "sites_and_saddles_in_r²SCAN+rVV10": {"lowest site": {"nearest_neighbours_A": "1 H at 1.82, 1 O at 1.86, 1 O at 2.14", "height_over_the_clean_slab's_outermost_atom_A": 1.05, "most_displaced_atom_of_the_slab_but_any_H_that_keeps_its_bond": "H, by 2.89 Å, with its neighbours 1 H at 1.56, 1 Ti at 1.82 Å", "adatom's_Bader_charge_e": 1.41, "adatom's_Hirshfeld_moment_muB": 1.85, "cell's_moment_muB": 2.0, "highest_filled_and_lowest_empty_level_at_the_sampled_k_points_from_the_vacuum_eV": {"r²SCAN+rVV10": [-3.93, -2.51], "HSE06+D3(BJ)": [-4.65, -1.75]}, "atoms_around_the_adatom_A": "Ti 0.00 0.00 0.00; H 1.63 0.32 0.74; O -0.60 1.17 -1.31; O -0.86 -1.73 -0.92; H -1.83 -1.79 -1.03; H 2.48 1.23 -0.21; O 1.25 -1.46 -2.53; Si 0.07 -2.46 -2.09; Si -1.00 2.50 -2.07; O 3.05 1.72 -0.86; O 0.86 -3.71 -1.45; O -1.87 3.52 -1.12; O -3.29 0.18 -2.57; O 0.33 3.30 -2.56"}, "rearranged structure": {"energy_over_the_lowest_site_eV": -2.431, "nearest_neighbours_A": "1 H at 1.68, 1 O at 1.79, 1 O at 1.88, 1 O at 1.90", "height_over_the_clean_slab's_outermost_atom_A": 0.04, "most_displaced_atom_of_the_slab_but_any_H_that_keeps_its_bond": "H, by 4.41 Å, with its neighbours 1 H at 0.74 Å", "adatom's_Bader_charge_e": 2.17, "adatom's_Hirshfeld_moment_muB": 0.0, "highest_filled_and_lowest_empty_level_at_the_sampled_k_points_from_the_vacuum_eV": {"r²SCAN+rVV10": [-7.96, -3.58]}, "atoms_around_the_adatom_A": "Ti 0.00 0.00 0.00; H -0.28 0.57 1.56; O 1.29 -1.24 0.13; O 1.05 1.47 -0.51; O -1.59 -1.02 -0.13; O -1.36 0.87 -1.55; Si -2.59 -0.11 -1.00; Si 2.16 -1.97 -1.03; Si 0.90 2.95 -1.12; O 1.14 -2.23 -2.27; Si -0.93 1.65 -2.94; H 3.38 -0.14 1.42; O -3.63 0.75 -0.10; O 0.02 2.86 -2.49; O 3.33 -1.00 -1.56; H -0.82 3.76 0.04; O 0.13 3.95 -0.07; O -0.17 0.64 -3.94; H -3.24 2.46 -0.12; O -3.38 -0.65 -2.30"}}, "clean_surface": {"band_edges_on_a_Γ_centred_3x3_mesh_from_the_vacuum_eV": {"r²SCAN+rVV10": [-8.37, -1.91], "HSE06+D3(BJ)": [-9.29, -1.64]}, "the_same_at_the_k_points_of_the_adatom's_runs,_which_can_miss_the_edges": {"r²SCAN+rVV10": [-8.36, -1.91], "HSE06+D3(BJ)": [-9.28, -1.64]}}, "free_atom": {"moment_muB": {"r²SCAN+rVV10": 4.0, "rev-vdW-DF2": 3.5, "PBEsol": 4.0, "HSE06+D3(BJ)": 2.0}, "note": "Each is that method's lowest state, while the real atom has 2 unpaired electrons (by ASE's table)."}, "notes_on_the_results": {"doubts": ["The search in r²SCAN+rVV10 stopped at its limit of paths or time, with rival routes untraced, so a barrier may be too high.", "The search met a structure in which the atom has gone beneath the surface, or displaced or reacted with its atoms, and which is 2.43 eV lower in r²SCAN+rVV10. So any barriers are those of a metastable adatom, and the barrier to that structure, which wasn't calculated, may be lower.", "At the lowest site one O–H bond has gone from 0.98 to 3.15 Å, with that H 1.82 Å from the adatom. So the adsorption energy includes a partial or whole reaction with the surface, and a hop may break and remake such bonds."]}, "run_times": ["r²SCAN+rVV10 relaxation of a clean slab (147 atoms): 150 s on 16 vCPUs (AMD EPYC).", "search for sites and paths on the learned potential PET-MAD-S v1.6.0 (148 atoms): 5,501 s on 16 vCPUs (AMD EPYC).", "r²SCAN+rVV10 single points that steer the search in the DFT code, 31 runs (148 atoms): 259 to 1,554 s each on 16 vCPUs (AMD EPYC, Intel Xeon, Intel Xeon 6975P-C).", "search for sites and paths on the learned potential PET-MAD-S v1.6.0, corrected to the DFT points so far, 12 runs (148 atoms): 7,539 to 16,985 s each on 16 vCPUs (AMD EPYC, Intel Xeon).", "r²SCAN+rVV10 points that settle a minimum, and its search for lower states, in the DFT code, 4 runs (148 atoms): 1,209 to 2,085 s each on 16 vCPUs (AMD EPYC, Intel Xeon).", "r²SCAN+rVV10 points that settle a saddle, and its search for lower states, in the DFT code (148 atoms): 1,303 s on 16 vCPUs (Intel Xeon).", "search for sites between the caps, on the learned potential PET-MAD-S v1.6.0 (148 atoms): 247 s on 16 vCPUs (Intel Xeon).", "search for sites between the caps, on the learned potential PET-OMat-S v1.0.0 (148 atoms): 223 s on 16 vCPUs (Intel Xeon).", "r²SCAN+rVV10 single points that steer the search in the DFT code, 30 runs (148 atoms): 20 to 41 s each on one H100.", "r²SCAN+rVV10 points that settle a minimum, and its search for lower states, in the DFT code, 11 runs (148 atoms): 37 to 111 s each on one H100.", "r²SCAN+rVV10 points that settle a saddle, and its search for lower states, in the DFT code, 8 runs (148 atoms): 47 to 389 s each on one H100.", "r²SCAN+rVV10 single point of a clean slab, with the search for lower states, in the DFT code (147 atoms): 100 s on 16 vCPUs (AMD EPYC).", "r²SCAN+rVV10 states of a free atom in the DFT code (1 atoms): 54 s on 8 vCPUs (AMD EPYC).", "r²SCAN+rVV10 single point of a clean slab, for its band edges, in the DFT code (147 atoms): 8 s on one H200.", "rev-vdW-DF2 relaxation of a clean slab, 2 runs (147 atoms): 79 to 175 s each on 16 vCPUs (AMD EPYC).", "rev-vdW-DF2 points that settle a minimum, and its search for lower states, in the DFT code, 2 runs (148 atoms): 57 to 67 s each on one H100.", "PBEsol relaxation of a clean slab, 2 runs (147 atoms): 68 to 172 s each on 16 vCPUs (AMD EPYC).", "PBEsol points that settle a minimum, and its search for lower states, in the DFT code, 2 runs (148 atoms): 57 to 60 s each on one H100.", "rev-vdW-DF2 single point of a clean slab, with the search for lower states, in the DFT code (147 atoms): 112 s on 16 vCPUs (AMD EPYC).", "rev-vdW-DF2 states of a free atom in the DFT code (1 atoms): 124 s on 8 vCPUs (AMD EPYC).", "PBEsol single point of a clean slab, with the search for lower states, in the DFT code (147 atoms): 172 s on 16 vCPUs (AMD EPYC).", "PBEsol states of a free atom in the DFT code (1 atoms): 69 s on 8 vCPUs (AMD EPYC).", "HSE06+D3(BJ) single point of a clean slab, with the search for lower states, in the DFT code (147 atoms): 44 s on one H100.", "HSE06+D3(BJ) states of a free atom in the DFT code (1 atoms): 41 s on 8 vCPUs (AMD EPYC).", "HSE06+D3(BJ) single point of a clean slab, for its band edges, in the DFT code (147 atoms): 13 s on one H100.", "HSE06+D3(BJ) single points, with the search for lower states, in the DFT code (148 atoms): 62 s on one H100."]}